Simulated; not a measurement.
{"formula": "Li4InBr5", "space_group": "P3m1", "property": "effective masses", "method": {"name": "r²SCAN+rVV10 without spin–orbit coupling or phonons, as the bare bands' conductivity masses, averaged over each edge's carriers at 300 K", "program": "The DFT code and BoltzTraP2 26.3.1", "known_error": "We have no test on bands as narrow as its holes', whose masses depend strongly on the functional, and whose real carriers often hop as small polarons, while in our tests the electrons' masses of 12 semiconductors were 8% off HSE06's."}, "notes": ["A carrier's mass is the harmonic mean over directions.", "The distance to the next band is the least at one k-point, among the states within 0.1 eV of the edge.", "A density-of-states mass gives the effective density of states at 300 K, and can lie under the conductivity mass where a band isn't parabolic.", "Spin–orbit coupling on its heavy atoms can change the masses markedly.", "Values are capped at 50 mₑ. A heavier mass is only rough, and the interpolation's noise can make it far too light.", "The remaining notes are on the crystal's structure and ground state.", "The gap of a halide in r²SCAN+rVV10 is typically 25 to 35% too narrow, by our tests."], "caution": "Some of these results are doubtful; see the notes after them.", "values": {"electron_mass_mₑ": 0.99, "electron_masses_by_direction_mₑ": {"in the ab plane": 0.66, "along c": "over 50"}, "electron_density_of_states_mass_mₑ": 1.8, "effective_density_of_conduction_states_at_300_K_per_cm3": 6.2e+19, "conduction_bottom_at": "M", "distance_to_the_next_conduction_band_eV": 0.58, "hole_mass_mₑ": 3.7, "hole_masses_by_direction_mₑ": {"in the ab plane": 2.5, "along c": "over 50"}, "hole_density_of_states_mass_mₑ": 3.0, "effective_density_of_valence_states_at_300_K_per_cm3": 1.3e+20, "valence_top_at": "H", "distance_to_the_next_valence_band_eV": 0.6}, "structure": {"cell": {"a": 4.132, "c": 37.048}, "sites": [["Li", "1a", 0, 0, 0], ["Li", "1a", 0, 0, 0.1777], ["Li", "1a", 0, 0, 0.3556], ["Li", "1a", 0, 0, 0.5331], ["Li", "1a", 0, 0, 0.7665], ["Li", "1b", "1/3", "2/3", 0.0887], ["Li", "1b", "1/3", "2/3", 0.2666], ["Li", "1b", "1/3", "2/3", 0.4446], ["In", "1b", "1/3", "2/3", 0.6535], ["In", "1b", "1/3", "2/3", 0.8867], ["Br", "1a", 0, 0, 0.0685], ["Br", "1a", 0, 0, 0.2464], ["Br", "1a", 0, 0, 0.4244], ["Br", "1a", 0, 0, 0.6025], ["Br", "1a", 0, 0, 0.8357], ["Br", "1b", "1/3", "2/3", 0.1574], ["Br", "1b", "1/3", "2/3", 0.3354], ["Br", "1b", "1/3", "2/3", 0.5133], ["Br", "1b", "1/3", "2/3", 0.7451], ["Br", "1b", "1/3", "2/3", 0.9783]], "relaxed_in": "r²SCAN+rVV10", "starting_structure": "a calculated one from the Alexandria database"}, "ground_state": {"method": "r²SCAN+rVV10", "program": "dft", "energy_above_hull_meV_per_atom": 57, "magnetic_order": "none"}, "notes_on_the_results": {"notes": ["Electrons, whose edge lies at M: 0.66 mₑ in the ab plane and over 100000 along c, with a harmonic mean of 0.99. Their density-of-states mass, with all bands and valleys, is 1.82 mₑ. At the edge's own wavevector, the next band lies 0.58 eV higher. Among the states within 0.1 eV of the edge, that vertical distance is no smaller.", "Holes, whose edge lies at H: 2.45 mₑ in the ab plane and over 100000 along c, with a harmonic mean of 3.68. Their density-of-states mass, with all bands and valleys, is 2.96 mₑ. At the edge's own wavevector, the next band lies 0.62 eV lower. Among the states within 0.1 eV of the edge, that vertical distance falls to about 0.60 eV.", "With spin–orbit coupling the valence top is at K, so the holes' masses may differ from these."]}, "run_times": {"this_property": ["r²SCAN+rVV10 single point with band energies, 5 runs (20 atoms, 36 k-points): from 11 s (bands at 117 k-points) to 1.7 min (bands at 320 k-points) on 16 vCPUs, summing to 3.7 min.", "r²SCAN+rVV10 single point with band energies (20 atoms, 36 k-points, bands at 1 k-point): 19 s on 4 vCPUs (Intel Xeon).", "BoltzTraP2, band interpolation and Boltzmann transport (20 atoms, 2 bands, 191 irreducible k-points): 2 s on 4 vCPUs (Intel Xeon).", "Together these used 61 vCPU-minutes."]}}